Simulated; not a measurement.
{"formula": "TiAuGa", "space_group": "P6_3/mmc", "property": "relaxed structure and formation energy", "method": {"name": "r²SCAN", "program": "our DFT code", "known_error": "On alloys and other crystals with few anions or none in our tests, it missed measured formation enthalpies by 0.05 eV per atom and volumes by 1.5% on average. Its competing phases and elements may have used any of our builds. Put on one zero, their energies agreed within 0.13 meV per atom in nine of ten, but about one magnetic run in fifty ended in another state."}, "notes": ["A learned potential took the relaxation's first steps, and DFT finished it. No distortion of lower symmetry was looked for, except any that an order of spins or orbitals brings, so the crystal may be unstable against one.", "The values with spin–orbit coupling rest on a further run, with no atom moved and the spins started along c. All the others leave it out. In our tests on six compounds, our DFT code and VASP differed by 0.01 eV per atom on average in the coupling's effect on the formation energy.", "The hull is built from a list of measured and predicted phases of these elements, in the same method. Most of those were relaxed by a learned potential and then loosely by DFT, which in a few left the potential's cell as it was.", "In our tests the cohesive energies of 22 transition metals missed by 0.4 eV per atom on average, and a compound carries its elements' errors in proportion.", "The states at the Fermi level are averaged over about 0.1 eV.", "The formation energy is relative to ω-Ti (lower in r²SCAN than its usual form), fcc Au and α-Ga.", "r²SCAN can give a metal moments that are too large, or that the real one lacks, and can choose the wrong order."], "caution": "Some of these results are doubtful; see the notes after them.", "structure": {"cell": {"a": 4.385, "c": 5.915}, "sites": [["Ti", "2a", 0, 0, 0], ["Au", "2c", "1/3", "2/3", 0.25], ["Ga", "2d", "1/3", "2/3", 0.75]], "relaxed_in": "r²SCAN", "before_relaxation": {"source": "a calculated one, made by putting other elements into a structure from the Materials Project or the Crystallography Open Database and relaxing it with the learned potential PET-OMat", "space_group": "P6_3/mmc", "cell": {"a": 4.456, "c": 5.741}, "sites": [["Ti", "2a", 0, 0, 0], ["Au", "2c", "1/3", "2/3", 0.25], ["Ga", "2d", "1/3", "2/3", 0.75]]}}, "values": {"formation_energy_eV_per_atom": -0.481, "energy_above_hull_meV_per_atom": 9, "cohesive_energy_eV_per_atom": 4.13, "band_gap_eV": 0.0, "states_at_fermi_level_per_eV_per_atom": 0.55, "unenhanced_sommerfeld_coefficient_mJ_per_K2_per_mol_of_atoms": 1.3, "density_g_per_cm3": 10.6, "volume_Å3_per_atom": 16.42, "magnetic_order": "antiferromagnetic", "kind_of_order_is_decided_in_this_method": true, "net_moment_μB_per_formula_unit": 0.0, "formation_energy_with_spin_orbit_eV_per_atom": -0.508, "band_gap_with_spin_orbit_eV": 0.0, "states_at_fermi_level_with_spin_orbit_per_eV_per_atom": 0.56, "dimensions_of_bonding": 3, "is_polar": false, "nearest_neighbours_Å": {"Au–Ga": 2.53, "Ti–Au": 2.93}, "neighbours": {"Ti": "6 Au at 2.93 Å, 6 Ga at 2.93 Å and 2 Ti at 2.96 Å", "Au": "5 Ga (3 at 2.53 and 2 at 2.96 Å) and 6 Ti at 2.93 Å", "Ga": "5 Au (3 at 2.53 and 2 at 2.96 Å) and 6 Ti at 2.93 Å"}, "shortest_distances_of_other_pairs_Å": {"Au–Au": 3.89, "Ga–Ga": 3.89}, "lowest_mixture_of_other_formulas": [{"formula": "TiGa2", "space_group": "I4_1/amd", "share_of_atoms": 0.5, "formation_energy_eV_per_atom": -0.483, "structure_is_from": "the Materials Project"}, {"formula": "TiAu2", "space_group": "Cmcm", "share_of_atoms": 0.5, "formation_energy_eV_per_atom": -0.489, "structure_is_from": "our own calculations"}], "energy_above_that_mixture_meV_per_atom": 6}, "notes_on_the_results": {"notes": ["The crystal lies 9 meV per atom above another structure of this formula, one from our own calculations in space group P6_3mc. That structure has a formation energy of −0.489 eV per atom and 16.7 Å³ per atom, and is listed with 6 atoms in its primitive cell. On its own mesh of k-points, that structure's gap is zero in r²SCAN.", "The relaxed crystal is itself among the listed phases, one built by analogy with a form of TiAuAl.", "A non-collinear magnetic order, of which none was calculated, is likely to be lower.", "In its magnetic order, a distortion strains the crystal by up to 0.3%, which is averaged out in the structure that is given."]}, "run_times": {"relaxation_and_ground_state": ["The learned potential PET-MAD, first guess at the structure, which DFT may not use (6 atoms): 13 s on 4 vCPUs (Intel Xeon).", "Our DFT code, r²SCAN single point, 10 runs (6 atoms): from 8 s (567 k-points, light settings) to 24 s (1,296 k-points, spin-polarised) on 4 vCPUs (AMD EPYC), summing to 2.6 min.", "Our DFT code, r²SCAN single point, 5 runs (12 atoms, spin-polarised): from 13 s (350 k-points, light settings) to 25 s (648 k-points) on 16 vCPUs (AMD EPYC), summing to 99 s.", "Our DFT code, r²SCAN relaxation, 5 runs (spin-polarised, 5 steps): from 10 s (6 atoms, 567 k-points) to 31 s (12 atoms, 648 k-points) on 16 vCPUs (AMD EPYC), summing to 78 s.", "Our DFT code, r²SCAN single point (12 atoms, 324 k-points, spin-polarised, light settings): 50 s on 4 vCPUs (AMD EPYC).", "Our DFT code, r²SCAN single point with band energies (12 atoms, 648 k-points, bands at 212 k-points, spin-polarised): 34 s on 16 vCPUs (AMD EPYC).", "Our DFT code, r²SCAN single point with density of states (12 atoms, 108 k-points, 864-point k-mesh for the density of states, spin-polarised): 21 s on 16 vCPUs (AMD EPYC).", "Our DFT code, r²SCAN+SOC single point with density of states (12 atoms, 108 k-points, 864-point k-mesh for the density of states): 4.3 min on 16 vCPUs (AMD EPYC).", "Together these used 2.4 vCPU-hours."]}}